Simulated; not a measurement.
{"formula": "Ra2Cu2PuS5", "space_group": "C2/m", "property": "magnetic ground state among collinear orders", "method": {"name": "r²SCAN+rVV10", "program": "dft", "known_error": "On compounds of Ce, Yb and the actinides in our tests, it told rightly whether a magnet has a net moment or is an antiferromagnet in 29 of 41, and gave moments to 30 of 43 that have no magnetic order."}, "notes": ["The moments are spins alone, and a site's is that within a sphere whose radius is about 0.4 of its atom's shortest bond.", "A label such as S2 counts that element's sites, in the structure's order.", "The values with spin–orbit coupling rest on a further run, with no atom moved and the spins started along c. All the others leave it out. A small change in an actinide's spin doesn't show that the coupling matters little.", "Nearly all the compounds of Ra from which the hull is built are copies of like elements' compounds, so a missing competing phase is likelier than usual.", "A partly filled 5f shell has several states in r²SCAN, and a calculation can end in one that is up to 0.1 eV per atom above the lowest, with another gap and another ranking of the magnetic orders.", "The moments on plutonium are the spins alone, without the orbital moment, which opposes the spin and is usually as large or larger. The real moments on plutonium, and their order, may be quite different, or they may vanish. With five 5f electrons plutonium's real moment is about 1 μB at most, and with six it is zero, so a larger spin here doesn't mean a larger real moment.", "r²SCAN puts the filled 5f levels of plutonium too high and the empty ones too low, so the real gap may be much wider than r²SCAN's."], "caution": "Some of these results are doubtful; see the notes after them.", "structure": {"cell": {"a": 13.958, "b": 4.07, "c": 9.326, "beta": 115.66}, "sites": [["Ra", "4i", 0.1797, 0, 0.7006], ["Cu", "4i", 0.4514, 0, 0.7068], ["Pu", "2a", 0, 0, 0], ["S", "2d", 0, 0.5, 0.5], ["S", "4i", 0.1389, 0, 0.3073], ["S", "4i", 0.39, 0, 0.064]], "relaxed_in": "r²SCAN+rVV10", "starting_structure": "a guess, made by putting other elements into another crystal's structure, with its cell estimated from like compounds, by learned potentials and a fit to DFT's volumes"}, "values": {"magnetic_order": "ferromagnetic", "net_moment_μB_per_formula_unit": 4.0, "magnetisation_T": 0.2, "site_moments_μB": {"Cu": -0.09, "Pu": 4.17, "S2": -0.06, "S3": -0.06}, "with_spin_orbit": {"sizes_of_spin_moments_μB": {"Pu": 3.95}, "net_spin_moment_μB_per_formula_unit": 3.87}, "without_it_on_the_same_k_points": {"sizes_of_spin_moments_μB": {"Pu": 4.17}, "net_spin_moment_μB_per_formula_unit": 4.0}}, "ground_state": {"method": "r²SCAN+rVV10", "program": "dft", "energy_above_hull_meV_per_atom": 0}, "notes_on_the_results": {"notes": ["By their coarse meshes of k-points, the list's energies can be several meV off.", "This is the lowest state found from five collinear starts. The list's distances and energies, per Pu, are from rougher runs with fewer k-points, on the structure relaxed from parallel spins. With the two compared states relaxed and with the full k-points, the best other state lies 4.0 meV per Pu higher. The list leaves out further states, from +0.2 up."]}}